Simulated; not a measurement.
{"material": "NiAs on AlN(000-1)", "family": "contacts to nitride semiconductors", "design": {"semiconductor": "AlN", "face": "(000-1)", "contact": "NiAs"}, "name": "NiAs on AlN(000-1)", "semiconductor": "AlN", "semiconductor_face": "(000-1)", "contact": "NiAs", "contact_structure": "NiAs type", "contact_space_group": "P6_3/mmc", "spin": "none, so any magnetic order is left out", "terminating_element": null, "segregated_element": null, "method": "Periodic cells of alternating semiconductor and contact, each with two interfaces and its own orientation of the contact, which takes the strain. The learned potential PET-MAD chose each cell's endings and arrangement. Our DFT code then relaxed all but the semiconductor's middle in r²SCAN (PAW, 480 eV). A barrier joins r²SCAN's Fermi level to the bulk's HSE06 band edges through the electrostatic potential in that middle, with spin–orbit coupling in the valence edge. It is the named face's, and the interface energy is the mean of that face's and the opposite one's. The interface energy is against the bulk semiconductor and the strained contact, whose strain energy is the learned potential's, at the chemical potentials given, which are in the middle of any range that is left free, and against the pure element for any added atoms. That with no reservoir has each cell at the potentials that favour it least, of those that the two crystals allow. A relaxation has settled once its forces are under 0.12 eV/Å and the next step promises under 0.03 eV, or once they are under 0.35 eV/Å and two steps have gained under 0.03 eV.", "check_against_measurements": {"summary": "This method failed its comparison with measurements on such contacts. Against published electron barriers of 13 contacts on GaN and AlN, it was 1.16 eV off (root mean square), though studies of n-type and p-type layers differ by more than that among themselves. Within one study, the difference between two contacts was 1.00 eV off, which is worse than the 0.42 eV of predicting none. AlGaN₂, BN, most compounds and interface energies are unchecked. That comparison came before the search was made to favour stoichiometric faces, and a rerun of most of its cases was still worse than predicting none. The calculated gaps of GaN and AlN are 3.15 and 5.61 eV, against a measured 3.43 (Liu et al., MRS Proceedings) and 6.02 (Physical Review B 82, 075208, 2010). So these values are this method's, and aren't known to be a real contact's.", "properties": {}}, "notes": ["with one cell, the barrier is that of the arrangement found, and another search could give a different one", "on this polar face the barrier is rough, as the potential's slope in the semiconductor's middle is followed in a straight line to the face", "arsenic's chemical potential is against its layers as r²SCAN relaxed them, which lie much further apart than in grey arsenic", "every interface is clean and at 0 K; the search lets the outer 3 to 4 Å of each crystal mix, which for a reactive metal can take up most or all of the contact, as that may be only 11 Å thick", "the search is short and can miss the lowest arrangement, and the barriers have no image lowering or band bending", "the k-mesh is shifted to leave out the zone's centre, so states at a band's very edge aren't sampled; a negative barrier means that the Fermi level lies in the band, and its size is rough", "VASP supplied the band edges' small steps from the k-mesh to the true extrema, and the spin–orbit shift", "in choosing the cells, any more or less N than a stoichiometric face has was priced at whichever end of the semiconductor's range of chemical potentials favours it least", "the search could add or remove outer atoms, so the element that meets the contact needn't be the one that usually ends this face"], "electron_barrier_eV": 2.16, "hole_barrier_eV": 3.44, "hse06_band_gap_eV": 5.61, "interface_energy_J_per_m2": 2.0, "interface_energy_with_no_reservoir_J_per_m2": 2.14, "values_are": "means over the cells", "cells_without_a_result": 0, "barrier_standard_error_eV": 0.27, "barrier_standard_error_is": "from the 0.27 eV by which such a contact's cells usually scatter", "chemical_potentials_against_the_elements_eV": {"Al": -1.63, "N": -1.63, "Ni": -0.29, "As": -0.29}, "cells": [{"contact_face": "(0001)", "contact_strains_percent": [-0.4, -0.4], "area_angstrom2": 33.4, "formula": "Al36As18N36Ni16", "electron_barrier_eV": 2.16, "hole_barrier_eV": 3.44, "interface_energy_J_per_m2": 2.0, "rough_electron_barrier_at_the_opposite_face_eV": 2.27, "k_mesh": [6, 6, 1], "largest_force_eV_per_angstrom": 0.067, "relaxation_settled": true, "thickest_mixed_layer_angstrom": 0.0, "contact_atoms": 34, "contact_atoms_over_3.6_angstrom_from_the_semiconductors": 26, "structure_from_the_learned_potential": {"lattice_angstrom": [[6.212, 0.0, 0.0], [3.106, 5.38, 0.0], [2.256, -0.315, 37.577]], "species": ["As", "As", "As", "Ni", "Ni", "Ni", "Ni", "As", "As", "As", "Al", "Al", "Al", "Al", "N", "N", "N", "N", "Al", "Al", "Al", "Al", "N", "N", "N", "N", "Al", "Al", "Al", "Al", "N", "N", "N", "N", "Al", "Al", "Al", "Al", "N", "N", "N", "N", "Al", "Al", "Al", "Al", "N", "N", "N", "N", "Al", "Al", "Al", "Al", "N", "N", "N", "N", "Al", "Al", "Al", "Al", "N", "N", "N", "N", "Al", "Al", "Al", "Al", "N", "N", "N", "N", "Al", "Al", "Al", "Al", "N", "N", "N", "N", "As", "As", "As", "Ni", "Ni", "Ni", "As", "As", "As", "Ni", "Ni", "Ni", "As", "As", "As", "Ni", "Ni", "Ni", "As", "As", "As", "Ni", "Ni", "Ni"], "cartesian_positions_angstrom": [[3.113, 3.584, -15.294], [6.218, 1.792, -15.28], [3.113, -0.005, -15.266], [4.187, 1.853, -14.023], [0.965, -0.022, -14.022], [7.292, 3.539, -14.021], [3.107, 0.001, -12.792], [8.439, 5.358, -12.644], [5.078, 3.464, -12.64], [2.016, 1.941, -12.655], [3.108, -0.0, -10.314], [4.696, 2.747, -10.202], [6.146, 0.002, -10.205], [1.587, 2.631, -10.207], [3.106, 3.586, -9.668], [1.53, 0.835, -9.665], [4.618, 0.948, -9.663], [6.28, 3.595, -9.663], [4.644, 0.911, -7.736], [1.548, 0.877, -7.737], [6.233, 3.592, -7.736], [3.106, 3.586, -7.727], [6.196, 0.001, -7.183], [4.668, 2.703, -7.183], [1.561, 2.674, -7.182], [3.106, -0.0, -7.173], [-0.004, 0.001, -5.262], [7.767, 2.685, -5.261], [6.212, 5.379, -5.258], [4.663, 2.693, -5.261], [4.658, 0.899, -4.691], [6.216, 3.585, -4.691], [1.551, 0.893, -4.69], [3.106, 3.586, -4.693], [4.659, 0.897, -2.781], [6.212, 3.586, -2.781], [1.553, 0.897, -2.781], [3.106, 3.586, -2.781], [0.0, 0.0, -2.193], [7.765, 2.69, -2.193], [6.212, 5.38, -2.193], [4.659, 2.69, -2.193], [0.0, 0.0, -0.294], [7.765, 2.69, -0.294], [6.212, 5.38, -0.294], [4.659, 2.69, -0.294], [4.659, 0.897, 0.294], [6.212, 3.586, 0.294], [1.553, 0.897, 0.294], [3.106, 3.586, 0.294], [4.659, 0.897, 2.193], [6.212, 3.586, 2.193], [1.553, 0.897, 2.193], [3.106, 3.586, 2.193], [0.0, 0.0, 2.781], [7.765, 2.69, 2.781], [6.212, 5.38, 2.781], [4.659, 2.69, 2.781], [0.001, 0.001, 4.671], [7.767, 2.689, 4.67], [6.214, 5.38, 4.669], [4.657, 2.688, 4.675], [4.659, 0.892, 5.283], [6.213, 3.586, 5.273], [1.555, 0.896, 5.285], [3.102, 3.59, 5.284], [6.206, 3.586, 7.15], [3.104, 3.6, 7.169], [1.558, 0.891, 7.17], [4.661, 0.889, 7.171], [4.656, 2.691, 7.748], [7.756, 2.69, 7.788], [6.212, 5.364, 7.799], [0.012, 0.012, 7.809], [4.639, 2.639, 9.608], [7.752, 2.693, 9.653], [6.262, 5.37, 9.687], [6.201, 0.052, 9.711], [3.104, 3.602, 10.186], [4.656, 0.907, 10.261], [6.175, 3.545, 10.289], [1.61, 0.906, 10.313], [3.142, 3.542, 12.102], [5.76, 3.285, 12.192], [2.056, 1.161, 12.206], [4.376, 1.409, 12.247], [6.317, 4.966, 13.604], [6.53, 1.505, 13.608], [4.357, 1.44, 14.575], [7.448, 3.264, 14.94], [4.33, 5.047, 14.94], [6.322, 1.476, 16.08], [3.358, 3.161, 15.939], [6.446, 5.138, 16.078], [8.49, 5.036, 17.295], [2.26, 1.485, 17.294], [5.364, 3.278, 17.287], [6.454, 1.48, 18.557], [3.281, 3.305, 18.532], [6.377, 5.018, 18.557], [4.332, 1.48, 19.713], [7.438, 3.264, 19.832], [4.338, 5.058, 19.832], [6.377, 1.461, 21.047], [3.301, 3.254, 21.044], [6.432, 5.09, 21.047]]}, "structure_relaxed_in_r2scan": {"lattice_angstrom": [[6.212, 0.0, 0.0], [3.106, 5.38, 0.0], [2.262, -0.325, 37.612]], "species": ["As", "As", "As", "Ni", "Ni", "Ni", "Ni", "As", "As", "As", "Al", "Al", "Al", "Al", "N", "N", "N", "N", "Al", "Al", "Al", "Al", "N", "N", "N", "N", "Al", "Al", "Al", "Al", "N", "N", "N", "N", "Al", "Al", "Al", "Al", "N", "N", "N", "N", "Al", "Al", "Al", "Al", "N", "N", "N", "N", "Al", "Al", "Al", "Al", "N", "N", "N", "N", "Al", "Al", "Al", "Al", "N", "N", "N", "N", "Al", "Al", "Al", "Al", "N", "N", "N", "N", "Al", "Al", "Al", "Al", "N", "N", "N", "N", "As", "As", "As", "Ni", "Ni", "Ni", "As", "As", "As", "Ni", "Ni", "Ni", "As", "As", "As", "Ni", "Ni", "Ni", "As", "As", "As", "Ni", "Ni", "Ni"], "cartesian_positions_angstrom": [[3.119, 3.579, -15.312], [6.221, 1.784, -15.283], [3.119, -0.014, -15.261], [4.189, 1.841, -14.027], [0.976, -0.038, -14.029], [7.296, 3.542, -14.031], [3.111, -0.005, -12.777], [8.454, 5.358, -12.665], [5.079, 3.449, -12.661], [2.011, 1.94, -12.68], [3.105, 0.001, -10.342], [4.689, 2.744, -10.245], [6.149, 0.002, -10.246], [1.583, 2.636, -10.251], [3.104, 3.587, -9.664], [1.524, 0.844, -9.664], [4.626, 0.949, -9.662], [6.272, 3.59, -9.664], [4.644, 0.913, -7.762], [1.546, 0.877, -7.763], [6.233, 3.592, -7.763], [3.105, 3.587, -7.755], [6.194, 0.001, -7.172], [4.668, 2.705, -7.172], [1.561, 2.675, -7.171], [3.105, 0.0, -7.164], [-0.005, 0.001, -5.271], [7.767, 2.685, -5.27], [6.212, 5.38, -5.268], [4.662, 2.695, -5.271], [4.657, 0.901, -4.68], [6.216, 3.586, -4.68], [1.55, 0.893, -4.68], [3.106, 3.587, -4.682], [4.659, 0.897, -2.781], [6.212, 3.586, -2.781], [1.553, 0.897, -2.781], [3.106, 3.586, -2.781], [0.0, 0.0, -2.193], [7.765, 2.69, -2.193], [6.212, 5.38, -2.193], [4.659, 2.69, -2.193], [0.0, 0.0, -0.294], [7.765, 2.69, -0.294], [6.212, 5.38, -0.294], [4.659, 2.69, -0.294], [4.659, 0.897, 0.294], [6.212, 3.586, 0.294], [1.553, 0.897, 0.294], [3.106, 3.586, 0.294], [4.659, 0.897, 2.193], [6.212, 3.586, 2.193], [1.553, 0.897, 2.193], [3.106, 3.586, 2.193], [0.0, 0.0, 2.781], [7.765, 2.69, 2.781], [6.212, 5.38, 2.781], [4.659, 2.69, 2.781], [0.0, 0.003, 4.682], [7.766, 2.692, 4.68], [6.214, 5.381, 4.679], [4.656, 2.689, 4.686], [4.659, 0.894, 5.277], [6.212, 3.588, 5.264], [1.556, 0.898, 5.272], [3.102, 3.592, 5.275], [6.205, 3.589, 7.157], [3.103, 3.604, 7.178], [1.56, 0.894, 7.174], [4.662, 0.891, 7.185], [4.654, 2.694, 7.727], [7.756, 2.693, 7.761], [6.211, 5.368, 7.776], [0.015, 0.016, 7.785], [4.639, 2.652, 9.615], [7.75, 2.698, 9.651], [6.259, 5.371, 9.697], [6.205, 0.06, 9.714], [3.099, 3.613, 10.141], [4.657, 0.912, 10.216], [6.177, 3.55, 10.256], [1.61, 0.915, 10.279], [3.128, 3.555, 12.097], [5.741, 3.299, 12.203], [2.049, 1.196, 12.214], [4.354, 1.445, 12.215], [6.323, 4.989, 13.579], [6.506, 1.504, 13.59], [4.364, 1.423, 14.59], [7.462, 3.255, 14.931], [4.335, 5.032, 14.932], [6.346, 1.448, 16.076], [3.37, 3.14, 15.946], [6.461, 5.109, 16.071], [8.508, 5.008, 17.287], [2.272, 1.456, 17.283], [5.385, 3.255, 17.266], [6.472, 1.469, 18.57], [3.298, 3.284, 18.543], [6.379, 4.99, 18.568], [4.34, 1.464, 19.71], [7.444, 3.257, 19.845], [4.343, 5.053, 19.845], [6.363, 1.432, 21.084], [3.301, 3.246, 21.076], [6.463, 5.097, 21.082]]}}], "notes_on_the_results": {"notes": ["the search could add or remove atoms at the chemical potentials given, as if from a reservoir, and the interface energy includes what that gained; had the two crystals been their only source, with pure elements left over, the same cells would give 2.14 J/m², or less if those elements reacted in turn"]}, "run_times": ["structure search with the learned potential PET-MAD (106 atoms): 628 s on 16 vCPUs (Intel Xeon).", "r²SCAN relaxation in our DFT code (106 atoms): 158 s on 16 vCPUs (Intel Xeon).", "r²SCAN single point in our DFT code (106 atoms): 621 s on 16 vCPUs (Intel Xeon)."]}